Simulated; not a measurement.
{"formula": "Au6ZnSb", "space_group": "C2/m", "property": "optical response and colour of a metal", "method": {"name": "r²SCAN", "program": "dft", "known_error": "In our tests on 21 metals, its reflectance near 633 nm missed the measured one by 4 percentage points in the median, but by 19 to 28 in copper, TiN and AuAl₂, and in an earlier test by 38 in VN."}, "notes": ["The spectrum is that of independent particles, without local fields or spin–orbit coupling. The free electrons' damping isn't calculated, but taken as 0.1 eV. The transitions between bands are smeared by 0.1 eV, and their lifetimes, which would smooth peaks and dips, are left out.", "A reflectance is a flat surface's at normal incidence, and the colour is that of its mirror reflection in daylight. They and ε are means over polarisations. The film is free-standing and has that mean ε, and the sunlight is AM1.5G. The sphere is far smaller than the wavelength, and a value for a range is a mean over photon energy.", "r²SCAN puts the filled d bands of Au too high, so any transitions from them begin too low, in a true metal by some tenths of an eV.", "The lowest plasmon is taken as the first energy at which ε₁ rises through zero with an ε₂ under 2, or under 5 if that zero is sharp."], "caution": "The crystal's structure or ground state is in some doubt; see the notes after the results.", "values": {"unscreened_plasma_energy_of_free_electrons_eV": 6.1, "least_unscreened_plasma_energy_over_polarisations_eV": 5.7, "polarisation_of_plasmon_and_onset": "in the direction in which the crystal conducts best", "lowest_plasmon_eV": null, "interband_onset_eV": null, "reflectance_percent": {"450 nm": 62, "550 nm": 66, "633 nm": 70, "650 nm": 71}, "permittivity_at_633_nm": {"ε1": -15, "ε2": 18}, "interband_ε2": {"0.5 eV": 66, "0.75 eV": 76, "1 eV": 58, "1.25 eV": 41, "1.5 eV": 30, "2 eV": 17, "3 eV": 11, "5 eV": 5.1}, "plasmonic_quality_−ε1/ε2_at_633_nm": 0.82, "colour_CIELAB": {"L*": 85, "a*": 2, "b*": 4, "C*": 4}, "sunlight_absorbed_by_an_opaque_piece_percent": 28, "daylight_through_a_10_nm_film_percent": 24, "width_of_hyperbolic_range_eV": 0.0, "absorption_of_a_small_sphere_in_water_um2_per_um3": {"400 to 700 nm": 16, "700 to 1350 nm": 3.0}, "mean_interband_ε2_from_800_to_2500_nm": 55}, "structure": {"cell": {"a": 7.344, "b": 7.166, "c": 6.635, "beta": 121.89}, "sites": [["Au", "4i", 0.2808, 0, 0.4672], ["Au", "8j", 0.1016, 0.2166, 0.7504], ["Zn", "2a", 0, 0, 0], ["Sb", "2b", 0, 0.5, 0]], "relaxed_in": "r²SCAN", "starting_structure": "a calculated one from the Alexandria database"}, "ground_state": {"method": "r²SCAN", "program": "dft", "energy_above_hull_meV_per_atom": 79, "magnetic_order": "none"}, "notes_on_the_results": {"notes": ["The free electrons' plasma energy is 6.10 eV (6.4 along b, 6.2 along a and 5.7 perpendicular to the ab plane). The plasmon is given for light polarised in the direction in which the crystal conducts best. That polarisation's ε₁ first rises through zero at 10.18 eV, but with an ε₂ of 2.3 that is too damped to count as a plasmon. With such a loss a zero counts only if its width is under a fifth of its energy, and this one's width is more than that energy. That polarisation has no plasmon up to 22 eV.", "Up to 8 eV, the mean ε₂ of the transitions between bands has a local peak of 76 at 0.7 eV. For light polarised in the direction in which the crystal conducts best, the ε₂ of the transitions between bands is already over 1 at 0.3 eV, the lowest energy that is looked at, so no onset is given.", "At 633 nm, by axis, ε is −20 + 19i along a, −16 + 18i along b and −7.8 + 17i perpendicular to the ab plane. Depending on the polarisation, the reflectance runs from 62 to 76%, a contrast of 14 points.", "The absorption of a small sphere of it in water has no strong, clear peak between 0.5 and 5 eV, but rises to 94 μm² per μm³ by 5 eV. The sphere's plasmon needs ε₁ near −3.5 and a small ε₂.", "The remaining notes are on the crystal's structure and ground state.", "The crystal's relaxation moved far from the starting structure."]}, "run_times": {"this_property": ["r²SCAN single point with independent-particle optics (8 atoms, 384 k-points, 96-point k-mesh for the optics, 116 bands, k·p interpolation between the k-points): 75 s on 4 vCPUs (AMD EPYC)."]}}